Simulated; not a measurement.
{"reaction": "[Cu(H₂O)₄]⁺ + NO₃⁻ ⇌ [Cu(NO₃)(H₂O)₃] + H₂O", "what": "Binding of NO₃⁻, to give Cu(I) with 1 × nitrate, at a net charge of 0", "ligand": {"name": "nitrate", "as_a_neutral_molecule": "HNO₃", "SMILES_without_its_movable_protons,_and_with_its_donors_numbered": "[O-:1][N+]([O-:2])=[O:3]"}, "about": "An equilibrium in water at 25 °C and infinite dilution, of the sort that decides what wet etches, cleans and polishes dissolve and keep in solution. A complex here has one central atom, and is given in its lowest form found, with whatever number of bound waters that has. Ions and ligands are crossed to fill series, so many of these species would really precipitate, polymerise or react further, or form too slowly to be seen, and none of that is considered.", "series": ["Binding of NO₃⁻, to give M(I) with 1 × nitrate, at a net charge of 0", "Binding of L, with a charge of −1, to give Cu(I) with 1 × L, at a net charge of 0", "Binding of NO₃⁻, to give Cu(I) with n × nitrate, at a net charge of +1 − n"], "method": {"solvent": "There are two models of the water, both inside a continuum. The fuller one gives each solute 12 explicit outer waters, beyond any that are bound to its centre. The other has no outer waters. The continuum has no hydrogen bonds, and hydrates small or highly charged ions too weakly, so without outer waters a reaction that neutralises charge is often too favourable by many powers of ten.", "structures": "The learned potential OrbMol-v2, with a cheap continuum and corrections from DFT, searched the number of bound waters, the donors, the protons' places, the shape and the conformation. The lowest forms were then relaxed in B3LYP-D4 by PySCF, in C-PCM water with SMD's radii, with def2-SVP on H to F, def2-TZVP on heavier atoms (less the main groups' f functions), and diffuse functions on N, chalcogens and halogens. They were ranked by their free energy in ωB97M-V, the main method, less 8 kJ/mol for each bound water, which is our estimate of its gain from outer waters. The lowest was given outer waters, as were any close second and any likely form with one or two more bound waters, which may last only among outer ones. The lowest of those was then taken, by that method and the potential's vibrations, or by DFT's own where those were in doubt. It's used in every method. The model with no outer waters uses the form from which that cluster was begun, which needn't be its own lowest. Except under its clusters, a species is described below as it is with no outer waters.", "outer_waters": "The learned potential searched about 250 arrangements of the outer waters on that form, and B3LYP-D4 relaxed the whole of the likeliest cluster in which the solute keeps its protons and ligands. Its vibrations are from one-sided differences of DFT's forces, less the potential's estimate of their anharmonic error. A solute X has the chemical potential of X(H₂O)₁₂, less that of (H₂O)₁₂ at a twelfth of the liquid's concentration. One minimum so stands for the liquid's many arrangements. Bound waters may come off as it relaxes, which leaves more than 12 outer ones, and those further ones are subtracted at water's own chemical potential. The solute's conformation isn't searched again among the waters, so it may keep an inner hydrogen bond that they would really open. A free ligand, or an ion with only water's ligands, usually has the mean of two or three independent searches. Any CCSD(T) value with outer waters is ωB97M-V's, plus what CCSD(T) changes in the reaction without them, in which each proton is for this counted as H₃O⁺ less H₂O. There is none if a species has another form among the waters.", "free_energies": "All methods share the terms for nuclear motion: a rigid rotor with B3LYP-D4's unscaled harmonic vibrations, from differences of its forces, with Grimme's free-rotor entropy for modes under about 100 cm⁻¹. Small imaginary wavenumbers, which waters' nearly free turns often give, count as real. The terms include the spin's multiplicity and the symmetry number, which for a complex and its clusters is that of its donors on the nearest ideal polyhedron, halved if it's chiral and its ligand isn't. A linear complex has the whole molecule's, if that is larger. Other forms, conformers and orbital degeneracy aren't counted. Solutes are at 1 mol/L, and water is the pure liquid.", "energies": "Final energies are single points by PySCF, in the def2-TZVPD basis with density fitting, in SMD's continuum of water at 25 °C, with SMD18's radii for Br and I and at least 2 Å for each metal. Elements past Kr have def2's scalar-relativistic core potentials, and there is no other relativity, no spin–orbit coupling and no counterpoise correction. The second continuum is C-PCM, with 1.2 times the van der Waals radii (1.32 Å for H, and at least 2.4 Å for metals) and no surface tensions. The values in a vacuum are on the same structures. There most ions with two or more negative charges don't bind their last electrons, which only the basis holds in. CCSD(T) is a composite estimate of its basis limit in a vacuum, with ωB97M-V's solvation energy added: Hartree–Fock in quadruple zeta, MP2's correlation extrapolated from triple and quadruple zeta (both by PySCF), and Psi4's DLPNO-CCSD(T) less its local MP2 in triple zeta, with its normal cut-offs, but for a tight one on pairs and looser ones on triples. The bases are jun-cc-pV(n+d)Z for H, B to F and Al to Cl, cc-pwCVnZ for the d block, and aug-cc-pwCVnZ less its highest diffuse shell for the heavier p block, with core potentials from Cu on. The d block's outer cores and the heavier p block's d shells are correlated, and other cores are frozen. On 14 small reactions of ours, the local approximation was 0.014 eV (0.6% of their mean size) from canonical CCSD(T) on average, and at most 0.04 eV (3%), and bound every complex a little too weakly.", "water": "With outer waters, a water molecule's chemical potential is the step from (H₂O)₁₂ to (H₂O)₁₃, by the means of about 16 searches of each. Without them, it's that of one molecule in the continuum, at 55.34 mol/L.", "properties": "Charges, spins and Wiberg's bond orders are of ωB97M-V's orbitals in SMD, in intrinsic atomic orbitals that are built on the free atoms' Hartree–Fock orbitals. The frontier levels are that calculation's too, where the lowest empty one is often a diffuse state, and the dipole is about the centre of mass.", "tests": "Of 464 species that were searched again with twice the starts, 13 came out over 14 kJ/mol lower with outer waters, which is 2.5 powers of ten in a constant, and 13 as much higher. The largest fall was 25 kJ/mol. Of 925 searches of outer waters on ions that had several, 1 ended over 25 kJ/mol above their middle one, or the lower of two. Such a stray is left out, but wouldn't be noticed in a complex with a ligand, which nearly always has only one. In 189 reactions with no outer waters, ωB97M-V/def2-QZVPPD was 2.9 kJ/mol from the main method on average (4.2% of their free energies' mean size). In 189 reactions with no outer waters, ωB97M-V by Psi4 was 0.9 kJ/mol from the main method on average (1.3% of their free energies' mean size).", "runs": "The runs below include those on rival forms, whose warnings needn't apply to the forms that are used."}, "results": [{"model": "with 12 outer waters", "equation": "[Cu(H₂O)₄]⁺ + NO₃⁻ ⇌ [Cu(NO₃)(H₂O)₃] + H₂O", "known_error": "Against 553 binding constants that were measured, or follow from measured constants, ωB97M-V's values with 12 outer waters were 2.5 powers of ten off on average (50% of their mean size), with a mean error of +1.8. The other methods' average misses were: PBE0-D3(BJ) 3.3, r²SCAN-D4 2.9, CCSD(T) 2.5 (on 131). Between like-charged cases that differ only in the ion or the ligand, the 2741 changes were off by 67% of their measured mean size, and 92% of the 1754 of a power of ten or more had the right sign. Within one oxidation state, the 2708 changes were off by 67% of their measured mean size, and 92% of the 1736 of a power of ten or more had the right sign. The check of ωB97M-V, whose marks were 2 powers of ten, 50% and 85%, was missed. For the 270 with a ligand that we class, like this one, as binding by one donor, the mean error was +0.3, with a standard deviation of 1.9. For the 47 with this case's charges, the mean error was +0.0, with a standard deviation of 2.1. For the 5 with this ion, the mean error was −1.1, with a standard deviation of 1.3. For the 27 with this ligand, the mean error was +0.6, with a standard deviation of 1.5.", "scatter": "Independent searches of one solute's outer waters scatter by about 6 kJ/mol, which here is a standard deviation of about 1.4 in the value.", "log₁₀ K of binding": {"ωB97M-V": 0.1, "PBE0-D3(BJ)": 0.0, "r²SCAN-D4": 1.8, "CCSD(T)": 0.5}, "agreement": "The 4 methods agree in sign, and span 1.8. They share the structures and the model of the water, whose errors aren't in that spread."}, {"model": "with no outer waters", "equation": "[Cu(H₂O)₄]⁺ + NO₃⁻ ⇌ [Cu(NO₃)(H₂O)₃] + H₂O", "known_error": "Against 553 binding constants that were measured, or follow from measured constants, ωB97M-V's values with no outer waters were 9.3 powers of ten off on average (185% of their mean size), with a mean error of +9.3. The other methods' average misses were: PBE0-D3(BJ) 10.0, r²SCAN-D4 10.1, LC-ωPBE-D3(BJ) 10.4, CCSD(T) 9.1 (on 188). Between like-charged cases that differ only in the ion or the ligand, the 2741 changes were off by 121% of their measured mean size, and 93% of the 1754 of a power of ten or more had the right sign. Within one oxidation state, the 2708 changes were off by 120% of their measured mean size, and 93% of the 1736 of a power of ten or more had the right sign. The check of ωB97M-V, whose marks were 2 powers of ten, 50% and 85%, was missed. For the 270 with a ligand that we class, like this one, as binding by one donor, the mean error was +6.9, with a standard deviation of 5.1. For the 47 with this case's charges, the mean error was +7.4, with a standard deviation of 4.2. For the 5 with this ion, the mean error was +1.9, with a standard deviation of 2.8. For the 27 with this ligand, the mean error was +2.0, with a standard deviation of 1.7.", "log₁₀ K of binding": {"ωB97M-V": 0.7, "PBE0-D3(BJ)": 1.0, "r²SCAN-D4": 2.3, "LC-ωPBE-D3(BJ)": 0.5, "CCSD(T)": 1.1}, "agreement": "The 5 methods agree in sign, and span 1.8. They share the structures and the model of the water, whose errors aren't in that spread.", "in_another_continuum": {"ωB97M-V in C-PCM": 1.6}}], "free_energy's_parts_kJ_per_mol": {"ωB97M-V energy in a vacuum": -398.9, "ωB97M-V SMD solvation": 378.4, "B3LYP-D4 nuclear motion, with spin and symmetry": 16.4, "total with no outer waters": -4.1, "ωB97M-V change to the model with outer waters": 3.6, "total with 12 outer waters": -0.5}, "species": [{"species": "[Cu(H₂O)₄]⁺", "spin": "singlet", "coordination_number": 4, "shape": "tetrahedral", "bonds_to_the_centre": [{"donor": "H₂O", "B3LYP-D4_lengths_Å": [2.13, 2.135, 2.158, 2.171], "ωB97M-V_bond_orders": [0.12, 0.11, 0.1, 0.1]}], "ωB97M-V_charges_e": {"Cu": 0.76, "H₂O, on average": 0.06}, "most_positive_proton": {"on": "O", "ωB97M-V_charge_e": 0.43, "B3LYP-D4_bond_length_Å": 0.97}, "ωB97M-V_levels_eV": {"highest filled": -8.526, "lowest empty": 0.333}, "ωB97M-V_dipole_D": 4.19, "ωB97M-V_SMD_solvation_energy_kJ_per_mol": -285.2, "CCSD_T1_diagnostic": 0.0129, "B3LYP-D4_zero_point_energy_kJ_per_mol": 247.7, "B3LYP-D4_symmetric_stretch_of_the_bonds_to_the_centre_cm⁻¹": 277, "symmetry_number": 12, "searched": {"relaxations by the learned potential": 264, "constitutions ranked by DFT": 9, "forms that DFT began to relax": 6}, "other_forms": [{"form": "[Cu(H₂O)₃]⁺", "spin": "singlet", "shape": "T-shaped", "donors": {"H₂O": 3}, "free_energy_above_it_with_no_outer_waters_kJ_per_mol": {"ωB97M-V": -3.2, "PBE0-D3(BJ)": -3.8, "r²SCAN-D4": -4.4, "LC-ωPBE-D3(BJ)": -6.5}}, {"form": "[Cu(H₂O)₂]⁺", "spin": "singlet", "shape": "linear", "donors": {"H₂O": 2}, "free_energy_above_it_with_no_outer_waters_kJ_per_mol": {"ωB97M-V": -0.9, "PBE0-D3(BJ)": -2.3, "r²SCAN-D4": 0.8, "LC-ωPBE-D3(BJ)": -6.2}}], "forms_compared_with_outer_waters": {"about": "Each is from its own search, and as DFT left it. Their free energies are by ωB97M-V and the learned potential's vibrations, and are unsure by about 10 kJ/mol. ", "forms": [{"form": "[Cu(H₂O)₄]⁺", "spin": "singlet", "shape": "tetrahedral", "donors": {"H₂O": 4}, "free_energy_kJ_per_mol": 0}, {"form": "[Cu(H₂O)₃]⁺", "spin": "singlet", "shape": "trigonal planar", "donors": {"H₂O": 3}, "free_energy_kJ_per_mol": 6}]}, "its_clusters_with_outer_waters": [{"hydrogen_bonds_given_to_the_outer_waters": 8, "hydrogen_bonds_taken_from_them": 4, "ωB97M-V_charge_on_them_e": 0.31, "B3LYP-D4_bonds_to_the_centre_Å": {"H₂O": [2.062, 2.175, 2.176, 2.201]}, "ωB97M-V_chemical_potential_less_that_with_no_outer_waters_kJ_per_mol": -1.8}, {"hydrogen_bonds_given_to_the_outer_waters": 8, "hydrogen_bonds_taken_from_them": 4, "ωB97M-V_charge_on_them_e": 0.32, "B3LYP-D4_bonds_to_the_centre_Å": {"H₂O": [2.064, 2.183, 2.183, 2.208]}, "ωB97M-V_chemical_potential_less_that_with_no_outer_waters_kJ_per_mol": -3.8}]}, {"species": "NO₃⁻", "spin": "singlet", "ωB97M-V_most_negative_donor's_charge_e": -0.6, "ωB97M-V_levels_eV": {"highest filled": -9.76, "lowest empty": 1.329}, "ωB97M-V_dipole_D": 0.0, "ωB97M-V_SMD_solvation_energy_kJ_per_mol": -255.6, "CCSD_T1_diagnostic": 0.0188, "B3LYP-D4_zero_point_energy_kJ_per_mol": 36.6, "symmetry_number": 6, "searched": {"relaxations by the learned potential": 132, "constitutions ranked by DFT": 1, "forms that DFT began to relax": 1}, "its_clusters_with_outer_waters": [{"hydrogen_bonds_given_to_the_outer_waters": 0, "hydrogen_bonds_taken_from_them": 5, "ωB97M-V_charge_on_them_e": -0.22, "ωB97M-V_chemical_potential_less_that_with_no_outer_waters_kJ_per_mol": 8.0}, {"hydrogen_bonds_given_to_the_outer_waters": 0, "hydrogen_bonds_taken_from_them": 5, "ωB97M-V_charge_on_them_e": -0.22, "ωB97M-V_chemical_potential_less_that_with_no_outer_waters_kJ_per_mol": 6.3}, {"hydrogen_bonds_given_to_the_outer_waters": 0, "hydrogen_bonds_taken_from_them": 6, "ωB97M-V_charge_on_them_e": -0.24, "ωB97M-V_chemical_potential_less_that_with_no_outer_waters_kJ_per_mol": 8.5}]}, {"species": "[Cu(NO₃)(H₂O)₃]", "spin": "singlet", "coordination_number": 4, "shape": "tetrahedral", "bonds_to_the_centre": [{"donor": "O of NO₃", "B3LYP-D4_lengths_Å": [2.151], "ωB97M-V_bond_orders": [0.11]}, {"donor": "H₂O", "B3LYP-D4_lengths_Å": [2.111, 2.143, 2.151], "ωB97M-V_bond_orders": [0.12, 0.11, 0.1]}], "ωB97M-V_charges_e": {"Cu": 0.75, "NO₃": -0.88, "H₂O, on average": 0.04}, "most_positive_proton": {"on": "O", "ωB97M-V_charge_e": 0.431, "B3LYP-D4_bond_length_Å": 0.971}, "ωB97M-V_levels_eV": {"highest filled": -8.415, "lowest empty": 0.488}, "ωB97M-V_dipole_D": 15.26, "ωB97M-V_SMD_solvation_energy_kJ_per_mol": -131.6, "CCSD_T1_diagnostic": 0.016, "B3LYP-D4_zero_point_energy_kJ_per_mol": 228.2, "symmetry_number": 3, "searched": {"relaxations by the learned potential": 528, "constitutions ranked by DFT": 28, "forms that DFT began to relax": 15}, "other_forms": [{"form": "[Cu(NO₃)(H₂O)₂]", "spin": "singlet", "shape": "T-shaped", "donors": {"O of NO₃": 1, "H₂O": 2}, "free_energy_above_it_with_no_outer_waters_kJ_per_mol": {"ωB97M-V": -3.5, "PBE0-D3(BJ)": -4.0, "r²SCAN-D4": -3.6, "LC-ωPBE-D3(BJ)": -6.5}}, {"form": "[Cu(NO₃)(H₂O)]", "spin": "singlet", "shape": "linear", "donors": {"O of NO₃": 1, "H₂O": 1}, "free_energy_above_it_with_no_outer_waters_kJ_per_mol": {"ωB97M-V": -9.6, "PBE0-D3(BJ)": -10.6, "r²SCAN-D4": -7.1, "LC-ωPBE-D3(BJ)": -15.9}}], "B3LYP-D4_harmonic_wavenumbers_cm⁻¹": "17i 20 29 32 35 40 43 59 90 174 194 241 267 279 341 363 387 466 474 497 714 746 776 815 1101 1338 1416 1575 1576 1580 3475 3760 3760 3808 3832 3834", "B3LYP-D4_atoms_Å": "Cu 0.000 0.000 0.000; O -1.855 -1.389 -2.270; N -1.889 -2.094 -1.234; O -1.216 -1.760 -0.218; O -2.581 -3.124 -1.196; O -0.458 0.885 1.861; O -0.378 0.893 -1.911; O 2.065 -0.594 0.101; H -0.982 0.179 -2.219; H 2.575 -0.337 -0.684; H -0.216 1.823 1.915; H -0.925 1.692 -1.857; H -1.405 0.860 2.076; H 2.546 -0.201 0.847", "forms_compared_with_outer_waters": {"about": "Each is from its own search, and as DFT left it. Their free energies are by ωB97M-V and the learned potential's vibrations, and are unsure by about 10 kJ/mol. ", "forms": [{"form": "[Cu(NO₃)(H₂O)₃]", "spin": "singlet", "shape": "tetrahedral", "donors": {"O of NO₃": 1, "H₂O": 3}, "free_energy_kJ_per_mol": 0}, {"form": "[Cu(NO₃)(H₂O)]", "spin": "singlet", "shape": "linear", "donors": {"O of NO₃": 1, "H₂O": 1}, "free_energy_kJ_per_mol": 8}]}, "its_clusters_with_outer_waters": [{"hydrogen_bonds_given_to_the_outer_waters": 6, "hydrogen_bonds_taken_from_them": 6, "ωB97M-V_charge_on_them_e": 0.1, "B3LYP-D4_bonds_to_the_centre_Å": {"O of NO₃": [2.007], "H₂O": [2.067, 2.231, 2.331]}, "ωB97M-V_chemical_potential_less_that_with_no_outer_waters_kJ_per_mol": -0.7}], "the_first_cluster's_B3LYP-D4_atoms_Å": "Cu 0.000 0.000 0.000; O 0.100 -2.845 -1.017; N -0.408 -2.865 0.118; O -0.589 -1.769 0.743; O -0.748 -3.926 0.664; O -0.186 1.207 1.986; O -0.358 1.640 -1.205; O 2.218 0.208 -0.112; H -0.194 1.407 -2.152; H 2.337 1.140 0.151; H 0.310 2.003 1.708; H -1.296 1.950 -1.132; H -1.139 1.455 2.032; H 2.593 -0.351 0.620; O -2.903 1.564 1.858; H -3.164 0.620 1.694; H -3.471 1.884 2.575; O -2.931 2.328 -0.762; H -3.312 3.193 -0.972; H -3.010 2.212 0.217; O -3.716 -3.808 0.771; H -3.730 -2.842 0.954; H -2.773 -4.038 0.859; O 0.951 -0.695 3.572; H 1.232 -0.300 4.411; H 0.523 0.040 3.068; O 0.269 0.664 -3.640; H 0.353 1.156 -4.470; H 1.173 0.309 -3.425; O -1.512 -1.362 -2.952; H -0.957 -1.864 -2.326; H -0.921 -0.646 -3.277; O 2.589 -0.389 -2.751; H 3.414 0.013 -3.062; H 2.539 -0.171 -1.788; O -3.618 -0.294 -1.515; H -3.426 0.660 -1.395; H -2.855 -0.652 -2.031; O 2.970 -1.422 1.887; H 3.825 -1.248 2.308; H 2.289 -1.182 2.568; O -3.330 -1.027 1.085; H -3.457 -0.800 0.123; H -2.388 -1.278 1.135; O 1.451 2.915 0.444; H 1.684 3.849 0.340; H 0.825 2.704 -0.286; O -4.084 -3.793 -1.990; H -3.968 -3.836 -1.011; H -4.293 -4.702 -2.250"}], "run_times": ["a search by a learned potential (OrbMol-v2, with a cheap continuum), with single points by B3LYP-D4 in C-PCM water in PySCF, 4 runs (3 to 16 atoms): 18 to 163 s each on 8 vCPUs (AMD EPYC).", "relaxation of the likeliest forms by B3LYP-D4 in C-PCM water, in PySCF, 3 runs (3 to 13 atoms): 17 to 305 s each on 4 vCPUs (AMD EPYC).", "a search by a learned potential (OrbMol-v2, with a cheap continuum), with single points and forces by B3LYP-D4 in C-PCM water in PySCF, 3 runs (11 to 17 atoms): 83 to 265 s each on 8 vCPUs (AMD EPYC, Intel Xeon).", "vibrations by B3LYP-D4 in C-PCM water, in PySCF, 7 runs (3 to 13 atoms): 5 to 289 s each on 4 vCPUs (AMD EPYC, Intel Xeon).", "def2-TZVPD single points in PySCF, in four functionals in SMD water, and in ωB97M-V also in C-PCM and a vacuum, 11 runs (3 to 14 atoms): 11 to 329 s each on 4 vCPUs (AMD EPYC).", "a search of outer waters by a learned potential (OrbMol-v2, with a cheap continuum), 9 runs (40 to 50 atoms): 620 to 904 s each on 32 vCPUs (AMD EPYC).", "relaxation with outer waters by B3LYP-D4 in C-PCM water, in PySCF, 9 runs (40 to 50 atoms): 320 to 1,206 s each on 16 vCPUs (AMD EPYC, Intel Xeon).", "def2-TZVPD single points in PySCF, in three functionals in SMD water, 6 runs (44 to 50 atoms): 637 to 1,824 s each on 16 vCPUs (AMD EPYC, Intel Xeon).", "vibrations with outer waters by B3LYP-D4 in C-PCM water, in PySCF, 9 runs (40 to 50 atoms): 1,091 to 2,043 s each on 32 vCPUs (AMD EPYC, Intel Xeon).", "def2-TZVPD single points in PySCF, in three functionals in SMD water, 3 runs (40 atoms): 1,095 to 1,129 s each on 8 vCPUs (Intel Xeon).", "relaxation of the likeliest forms by B3LYP-D4 in C-PCM water, in PySCF, 2 runs (11 to 17 atoms): 351 to 473 s each on 8 vCPUs (AMD EPYC).", "vibrations by B3LYP-D4 in C-PCM water, in PySCF (14 atoms): 217 s on 16 vCPUs (AMD EPYC)."]}